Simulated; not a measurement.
{"series": "interstitial H in a stack of Si₃N₄ on Si(001), by its depth at interface 2, Si(001) under Si₃N₄", "what_changes": "its depth, and with it the local bonds and strain, and the potential of any built-in field, which in a glass is an accident of this small cell", "about": "These values are gathered from the members' own records, and the series may have further members that aren't given here. A pair of members is compared in the methods that have both. The methods disagree on it if two put it in opposite orders, each by more than any stated margin, and it's otherwise too close to tell if one is within that margin. Signs are counted likewise. A percentage is null where the mean size is within the margin. Agreement between methods doesn't show that they're right.", "quantities": [{"quantity": "the formation energy of charge −1, in eV, with atoms exchanged with their elements and the Fermi level at the valence edge of Si", "methods_and_checks": ["Plane-wave PAW DFT, with waves that fade out about a cutoff of 510 eV and end at 561, the one k-point (¼, ¼, ¼) and 0.01 eV of Gaussian smearing. The meta-GGA r²SCAN and the screened hybrid HSE06 each relaxed all the atoms, at a fixed lattice. Each cell is a periodic stack of 200 to 350 atoms or so, and a charge's images are corrected for in a model of layered dielectrics. Each charge has the lowest form that a search found near that site with the charge kept at the defect. Where a level lies outside the stack's gap, one of its charges is only metastable, and may lie several eV over a form that gives its carrier to the bands. A layer's band edges are calculated apart, in the same functional on a k-mesh, and lined up by the potential at its inner atoms. They are the bulk material's, and lack a thin layer's confinement, though a monolayer's are those of the lone sheet. A crystal's have r²SCAN's shift from spin–orbit coupling, which nothing else has, and a glass's lie in the tails of its bands. Against 10 measured levels of dangling bonds at Si and SiC under SiO₂, HSE06 was 0.58 eV off on average (28% of the gap). That failed our check, as it did no better between like cases than predicting no change. On Si its +1/0 levels were on average 0.31 eV too low (28%), and its 0/−1 levels 0.13 eV too high (12%). On SiC those of a C adatom over a second-layer C, which may not be the measured centre, were 2.01 eV too high (62%). Against 46 measured levels of main-group defects in bulk crystals, placed in the middle of such stacks' channels, HSE06 gave a value for 43, and was 0.13 eV off on average (7% of the gap). That missed our marks, but beat predicting no change between like cases. Against 24 measured levels of transition metals placed likewise, HSE06 was 0.18 eV off on average (13% of the gap). That passed our check. Against 9 measured levels in insulators, which are less surely assigned, HSE06 gave a value for 7, and was 0.54 eV off on average (8% of the insulator's calculated gap), mostly too low. That missed our marks, but beat predicting no change between like cases. Against 36 measured valence offsets at insulators, HSE06 was 0.73 eV off on average (36% of their size), mostly too low. That missed our marks, but beat predicting no change between like cases. HSE06's isotropic hyperfine couplings were a median of 22% from 9 measured ones. That missed our marks, but beat predicting no change between like cases."], "members": [{"member": "4.6 Å into the amorphous Si₃N₄ from interface 2, Si(001) under Si₃N₄ (started beside N200)", "HSE06": 1.6, "HISS": 1.79, "r²SCAN": 1.25}, {"member": "3.6 Å into the amorphous Si₃N₄ from interface 2, Si(001) under Si₃N₄ (started beside N241)", "note": "In HSE06's charge 0 the H is no atom or hydride, but still a proton on an anion, and each electron beyond charge +1 lies on the stack's own atoms beside it.", "HSE06": 1.46, "HISS": 1.51, "r²SCAN": 1.22}, {"member": "0.2 Å into the Si from interface 2, Si(001) under Si₃N₄ (started beside N244)", "note": "In HSE06 these atoms have left their sites in the clean stack, by up to 1.6 Å: in charge 0 and −1, N223. The energies and levels of such a charge include that rearrangement.", "HSE06": 1.92, "HISS": 2.15, "r²SCAN": 1.6}, {"member": "0.5 Å into the Si from interface 2, Si(001) under Si₃N₄ (started beside Si1)", "note": "In HSE06's charge 0 and −1 the H is no atom or hydride, but still a proton on an anion, and each electron beyond charge +1 lies on the stack's own atoms beside it.", "HSE06": 1.66, "HISS": 1.9, "r²SCAN": 1.46}, {"member": "0.8 Å into the Si from interface 2, Si(001) under Si₃N₄ (started beside N246)", "note": "In HSE06's charge 0 the H is no atom or hydride, but still a proton on an anion, and each electron beyond charge +1 lies on the stack's own atoms beside it.", "HSE06": 0.79, "HISS": 0.94, "r²SCAN": 0.48}, {"member": "1.0 Å into the Si from interface 2, Si(001) under Si₃N₄ (started beside Si21)", "HSE06": 2.13, "HISS": 2.56, "r²SCAN": 1.84}, {"member": "7.5 Å into the Si from interface 1, Si(001) under Si₃N₄ (started beside Si59)", "HSE06": 2.38, "HISS": 2.75, "r²SCAN": 2.11}], "agreement": {"margin": 0.05, "all methods": {"on_each_member's_sign": {"agree": 7, "disagree": 0}, "on_each_pair's_order": {"agree": 20, "disagree": 0, "too_close_to_tell": 1}}, "HISS against HSE06": {"on_each_member's_sign": {"agree": 7, "disagree": 0}, "on_each_pair's_order": {"agree": 21, "disagree": 0}, "mean_difference": 0.237, "mean_absolute_difference_as_percent_of_the_mean_size": 13.9, "mean_absolute_difference_in_changes_between_members_as_percent_of_their_mean_size": 25.3}, "r²SCAN against HSE06": {"on_each_member's_sign": {"agree": 7, "disagree": 0}, "on_each_pair's_order": {"agree": 20, "disagree": 0, "too_close_to_tell": 1}, "mean_difference": -0.283, "mean_absolute_difference_as_percent_of_the_mean_size": 16.6, "mean_absolute_difference_in_changes_between_members_as_percent_of_their_mean_size": 10.1}}}, {"quantity": "the level 0/−1, in eV over the valence edge of Si", "methods_and_checks": ["Plane-wave PAW DFT, with waves that fade out about a cutoff of 510 eV and end at 561, the one k-point (¼, ¼, ¼) and 0.01 eV of Gaussian smearing. The meta-GGA r²SCAN and the screened hybrid HSE06 each relaxed all the atoms, at a fixed lattice. Each cell is a periodic stack of 200 to 350 atoms or so, and a charge's images are corrected for in a model of layered dielectrics. Each charge has the lowest form that a search found near that site with the charge kept at the defect. Where a level lies outside the stack's gap, one of its charges is only metastable, and may lie several eV over a form that gives its carrier to the bands. A layer's band edges are calculated apart, in the same functional on a k-mesh, and lined up by the potential at its inner atoms. They are the bulk material's, and lack a thin layer's confinement, though a monolayer's are those of the lone sheet. A crystal's have r²SCAN's shift from spin–orbit coupling, which nothing else has, and a glass's lie in the tails of its bands. Against 10 measured levels of dangling bonds at Si and SiC under SiO₂, HSE06 was 0.58 eV off on average (28% of the gap). That failed our check, as it did no better between like cases than predicting no change. On Si its +1/0 levels were on average 0.31 eV too low (28%), and its 0/−1 levels 0.13 eV too high (12%). On SiC those of a C adatom over a second-layer C, which may not be the measured centre, were 2.01 eV too high (62%). Against 46 measured levels of main-group defects in bulk crystals, placed in the middle of such stacks' channels, HSE06 gave a value for 43, and was 0.13 eV off on average (7% of the gap). That missed our marks, but beat predicting no change between like cases. Against 24 measured levels of transition metals placed likewise, HSE06 was 0.18 eV off on average (13% of the gap). That passed our check. Against 9 measured levels in insulators, which are less surely assigned, HSE06 gave a value for 7, and was 0.54 eV off on average (8% of the insulator's calculated gap), mostly too low. That missed our marks, but beat predicting no change between like cases. Against 36 measured valence offsets at insulators, HSE06 was 0.73 eV off on average (36% of their size), mostly too low. That missed our marks, but beat predicting no change between like cases. HSE06's isotropic hyperfine couplings were a median of 22% from 9 measured ones. That missed our marks, but beat predicting no change between like cases."], "members": [{"member": "in charge 0, 4.3 Å into the amorphous Si₃N₄ from interface 2, Si(001) under Si₃N₄; in charge −1, 4.6 Å into the amorphous Si₃N₄ from interface 2, Si(001) under Si₃N₄ (started beside N200)", "note": "In HSE06 these two charges are never the lowest together.", "HSE06": -0.69, "HISS": -0.62, "TASK": -1.14, "r²SCAN": -0.91}, {"member": "in charge 0, 1.5 Å into the amorphous Si₃N₄ from interface 2, Si(001) under Si₃N₄; in charge −1, 3.6 Å into the amorphous Si₃N₄ from interface 2, Si(001) under Si₃N₄ (started beside N241)", "note": "In HSE06 these two charges are never the lowest together. In HSE06's charge 0 the H is no atom or hydride, but still a proton on an anion, and each electron beyond charge +1 lies on the stack's own atoms beside it.", "HSE06": 0.68, "HISS": 0.71, "TASK": 0.26, "r²SCAN": 0.5}, {"member": "in charge 0, 0.2 Å into the Si from interface 2, Si(001) under Si₃N₄; in charge −1, 0.2 Å into the Si from interface 2, Si(001) under Si₃N₄ (started beside N244)", "note": "In HSE06 these two charges are never the lowest together. In HSE06 these atoms have left their sites in the clean stack, by up to 1.6 Å: in charge 0 and −1, N223. The energies and levels of such a charge include that rearrangement.", "HSE06": 0.0, "HISS": 0.18, "TASK": -0.25}, {"member": "in charge 0, 0.3 Å into the Si from interface 2, Si(001) under Si₃N₄; in charge −1, 0.5 Å into the Si from interface 2, Si(001) under Si₃N₄ (started beside Si1)", "note": "In HSE06's charge 0 and −1 the H is no atom or hydride, but still a proton on an anion, and each electron beyond charge +1 lies on the stack's own atoms beside it.", "HSE06": 1.19, "HISS": 1.53, "TASK": 1.02, "r²SCAN": 0.97}, {"member": "in charge 0, 0.3 Å into the Si from interface 2, Si(001) under Si₃N₄; in charge −1, 0.8 Å into the Si from interface 2, Si(001) under Si₃N₄ (started beside N246)", "note": "In HSE06 these two charges are never the lowest together. In HSE06's charge 0 the H is no atom or hydride, but still a proton on an anion, and each electron beyond charge +1 lies on the stack's own atoms beside it.", "HSE06": 0.32, "HISS": 0.56, "TASK": -0.14, "r²SCAN": -0.01}, {"member": "in charge 0, 1.6 Å into the Si from interface 2, Si(001) under Si₃N₄; in charge −1, 1.0 Å into the Si from interface 2, Si(001) under Si₃N₄ (started beside Si21)", "note": "In HSE06 these two charges are never the lowest together.", "HSE06": 0.95, "HISS": 1.38, "TASK": 0.77, "r²SCAN": 0.74}, {"member": "in charge 0, 7.2 Å into the Si from interface 1, Si(001) under Si₃N₄; in charge −1, 7.5 Å into the Si from interface 1, Si(001) under Si₃N₄ (started beside Si59)", "note": "In HSE06 these two charges are never the lowest together.", "HSE06": 0.67, "HISS": 0.97, "TASK": 0.52, "r²SCAN": 0.49}], "agreement": {"margin": 0.05, "HISS against HSE06": {"on_each_member's_sign": {"agree": 6, "disagree": 0, "too_close_to_tell": 1}, "on_each_pair's_order": {"agree": 20, "disagree": 0, "too_close_to_tell": 1}, "mean_difference": 0.227, "mean_absolute_difference_as_percent_of_the_mean_size": 35.3, "mean_absolute_difference_in_changes_between_members_as_percent_of_their_mean_size": 23.5}, "TASK against HSE06": {"on_each_member's_sign": {"agree": 5, "disagree": 1, "too_close_to_tell": 1}, "on_each_pair's_order": {"agree": 20, "disagree": 0, "too_close_to_tell": 1}, "mean_difference": -0.297, "mean_absolute_difference_as_percent_of_the_mean_size": 46.2, "mean_absolute_difference_in_changes_between_members_as_percent_of_their_mean_size": 21.9}, "r²SCAN against HSE06": {"on_each_member's_sign": {"agree": 5, "disagree": 0, "too_close_to_tell": 1}, "on_each_pair's_order": {"agree": 14, "disagree": 0, "too_close_to_tell": 1}, "mean_difference": -0.223, "mean_absolute_difference_as_percent_of_the_mean_size": 29.8, "mean_absolute_difference_in_changes_between_members_as_percent_of_their_mean_size": 7.8}}}, {"quantity": "the level +1/−1, in eV over the valence edge of Si", "methods_and_checks": ["Plane-wave PAW DFT, with waves that fade out about a cutoff of 510 eV and end at 561, the one k-point (¼, ¼, ¼) and 0.01 eV of Gaussian smearing. The meta-GGA r²SCAN and the screened hybrid HSE06 each relaxed all the atoms, at a fixed lattice. Each cell is a periodic stack of 200 to 350 atoms or so, and a charge's images are corrected for in a model of layered dielectrics. Each charge has the lowest form that a search found near that site with the charge kept at the defect. Where a level lies outside the stack's gap, one of its charges is only metastable, and may lie several eV over a form that gives its carrier to the bands. A layer's band edges are calculated apart, in the same functional on a k-mesh, and lined up by the potential at its inner atoms. They are the bulk material's, and lack a thin layer's confinement, though a monolayer's are those of the lone sheet. A crystal's have r²SCAN's shift from spin–orbit coupling, which nothing else has, and a glass's lie in the tails of its bands. Against 10 measured levels of dangling bonds at Si and SiC under SiO₂, HSE06 was 0.58 eV off on average (28% of the gap). That failed our check, as it did no better between like cases than predicting no change. On Si its +1/0 levels were on average 0.31 eV too low (28%), and its 0/−1 levels 0.13 eV too high (12%). On SiC those of a C adatom over a second-layer C, which may not be the measured centre, were 2.01 eV too high (62%). Against 46 measured levels of main-group defects in bulk crystals, placed in the middle of such stacks' channels, HSE06 gave a value for 43, and was 0.13 eV off on average (7% of the gap). That missed our marks, but beat predicting no change between like cases. Against 24 measured levels of transition metals placed likewise, HSE06 was 0.18 eV off on average (13% of the gap). That passed our check. Against 9 measured levels in insulators, which are less surely assigned, HSE06 gave a value for 7, and was 0.54 eV off on average (8% of the insulator's calculated gap), mostly too low. That missed our marks, but beat predicting no change between like cases. Against 36 measured valence offsets at insulators, HSE06 was 0.73 eV off on average (36% of their size), mostly too low. That missed our marks, but beat predicting no change between like cases. HSE06's isotropic hyperfine couplings were a median of 22% from 9 measured ones. That missed our marks, but beat predicting no change between like cases."], "members": [{"member": "in charge +1, 4.2 Å into the amorphous Si₃N₄ from interface 2, Si(001) under Si₃N₄; in charge −1, 4.6 Å into the amorphous Si₃N₄ from interface 2, Si(001) under Si₃N₄ (started beside N200)", "HSE06": 1.04, "HISS": 1.26, "TASK": 0.7, "r²SCAN": 0.7}, {"member": "in charge +1, 1.4 Å into the amorphous Si₃N₄ from interface 2, Si(001) under Si₃N₄; in charge −1, 3.6 Å into the amorphous Si₃N₄ from interface 2, Si(001) under Si₃N₄ (started beside N241)", "note": "In HSE06's charge 0 the H is no atom or hydride, but still a proton on an anion, and each electron beyond charge +1 lies on the stack's own atoms beside it.", "HSE06": 1.34, "HISS": 1.45, "TASK": 1.0, "r²SCAN": 1.07}, {"member": "in charge +1, 0.9 Å into the amorphous Si₃N₄ from interface 2, Si(001) under Si₃N₄; in charge −1, 0.2 Å into the Si from interface 2, Si(001) under Si₃N₄ (started beside N244)", "note": "In HSE06 these atoms have left their sites in the clean stack, by up to 1.6 Å: in charge 0 and −1, N223. The energies and levels of such a charge include that rearrangement.", "HSE06": 1.67, "HISS": 1.93, "TASK": 1.37, "r²SCAN": 1.33}, {"member": "in charge +1, 0.4 Å into the Si from interface 2, Si(001) under Si₃N₄; in charge −1, 0.8 Å into the Si from interface 2, Si(001) under Si₃N₄ (started beside N246)", "note": "In HSE06's charge 0 the H is no atom or hydride, but still a proton on an anion, and each electron beyond charge +1 lies on the stack's own atoms beside it.", "HSE06": 0.59, "HISS": 0.76, "TASK": 0.25, "r²SCAN": 0.27}, {"member": "in charge +1, 2.2 Å into the Si from interface 2, Si(001) under Si₃N₄; in charge −1, 1.0 Å into the Si from interface 2, Si(001) under Si₃N₄ (started beside Si21)", "HSE06": 1.1, "HISS": 1.44, "TASK": 0.93, "r²SCAN": 0.84}, {"member": "in charge +1, 7.1 Å into the Si from interface 1, Si(001) under Si₃N₄; in charge −1, 7.5 Å into the Si from interface 1, Si(001) under Si₃N₄ (started beside Si59)", "HSE06": 0.81, "HISS": 1.08, "TASK": 0.62, "r²SCAN": 0.56}], "agreement": {"margin": 0.05, "HISS against HSE06": {"on_each_member's_sign": {"agree": 6, "disagree": 0}, "on_each_pair's_order": {"agree": 14, "disagree": 0, "too_close_to_tell": 1}, "mean_difference": 0.228, "mean_absolute_difference_as_percent_of_the_mean_size": 20.9, "mean_absolute_difference_in_changes_between_members_as_percent_of_their_mean_size": 21.1}, "TASK against HSE06": {"on_each_member's_sign": {"agree": 6, "disagree": 0}, "on_each_pair's_order": {"agree": 15, "disagree": 0}, "mean_difference": -0.28, "mean_absolute_difference_as_percent_of_the_mean_size": 25.6, "mean_absolute_difference_in_changes_between_members_as_percent_of_their_mean_size": 19.0}, "r²SCAN against HSE06": {"on_each_member's_sign": {"agree": 6, "disagree": 0}, "on_each_pair's_order": {"agree": 15, "disagree": 0}, "mean_difference": -0.297, "mean_absolute_difference_as_percent_of_the_mean_size": 27.2, "mean_absolute_difference_in_changes_between_members_as_percent_of_their_mean_size": 10.5}}}, {"quantity": "the formation energy of charge 0, in eV, with atoms exchanged with their elements", "methods_and_checks": ["Plane-wave PAW DFT, with waves that fade out about a cutoff of 510 eV and end at 561, the one k-point (¼, ¼, ¼) and 0.01 eV of Gaussian smearing. The meta-GGA r²SCAN and the screened hybrid HSE06 each relaxed all the atoms, at a fixed lattice. Each cell is a periodic stack of 200 to 350 atoms or so, and a charge's images are corrected for in a model of layered dielectrics. Each charge has the lowest form that a search found near that site with the charge kept at the defect. Where a level lies outside the stack's gap, one of its charges is only metastable, and may lie several eV over a form that gives its carrier to the bands. A layer's band edges are calculated apart, in the same functional on a k-mesh, and lined up by the potential at its inner atoms. They are the bulk material's, and lack a thin layer's confinement, though a monolayer's are those of the lone sheet. A crystal's have r²SCAN's shift from spin–orbit coupling, which nothing else has, and a glass's lie in the tails of its bands. Against 10 measured levels of dangling bonds at Si and SiC under SiO₂, HSE06 was 0.58 eV off on average (28% of the gap). That failed our check, as it did no better between like cases than predicting no change. On Si its +1/0 levels were on average 0.31 eV too low (28%), and its 0/−1 levels 0.13 eV too high (12%). On SiC those of a C adatom over a second-layer C, which may not be the measured centre, were 2.01 eV too high (62%). Against 46 measured levels of main-group defects in bulk crystals, placed in the middle of such stacks' channels, HSE06 gave a value for 43, and was 0.13 eV off on average (7% of the gap). That missed our marks, but beat predicting no change between like cases. Against 24 measured levels of transition metals placed likewise, HSE06 was 0.18 eV off on average (13% of the gap). That passed our check. Against 9 measured levels in insulators, which are less surely assigned, HSE06 gave a value for 7, and was 0.54 eV off on average (8% of the insulator's calculated gap), mostly too low. That missed our marks, but beat predicting no change between like cases. Against 36 measured valence offsets at insulators, HSE06 was 0.73 eV off on average (36% of their size), mostly too low. That missed our marks, but beat predicting no change between like cases. HSE06's isotropic hyperfine couplings were a median of 22% from 9 measured ones. That missed our marks, but beat predicting no change between like cases."], "members": [{"member": "4.3 Å into the amorphous Si₃N₄ from interface 2, Si(001) under Si₃N₄ (started beside N200)", "HSE06": 2.28, "HISS": 2.41, "r²SCAN": 2.17}, {"member": "1.5 Å into the amorphous Si₃N₄ from interface 2, Si(001) under Si₃N₄ (started beside N241)", "note": "In HSE06's charge 0 the H is no atom or hydride, but still a proton on an anion, and each electron beyond charge +1 lies on the stack's own atoms beside it.", "HSE06": 0.78, "HISS": 0.81, "r²SCAN": 0.73}, {"member": "0.2 Å into the Si from interface 2, Si(001) under Si₃N₄ (started beside N244)", "note": "In HSE06 these atoms have left their sites in the clean stack, by up to 1.6 Å: in charge 0 and −1, N223. The energies and levels of such a charge include that rearrangement.", "HSE06": 1.92, "HISS": 1.97}, {"member": "0.3 Å into the Si from interface 2, Si(001) under Si₃N₄ (started beside N246)", "note": "In HSE06's charge 0 the H is no atom or hydride, but still a proton on an anion, and each electron beyond charge +1 lies on the stack's own atoms beside it.", "HSE06": 0.46, "HISS": 0.37, "r²SCAN": 0.49}, {"member": "0.3 Å into the Si from interface 2, Si(001) under Si₃N₄ (started beside Si1)", "note": "In HSE06's charge 0 and −1 the H is no atom or hydride, but still a proton on an anion, and each electron beyond charge +1 lies on the stack's own atoms beside it.", "HSE06": 0.46, "HISS": 0.37, "r²SCAN": 0.49}, {"member": "1.6 Å into the Si from interface 2, Si(001) under Si₃N₄ (started beside Si21)", "HSE06": 1.17, "HISS": 1.18, "r²SCAN": 1.09}, {"member": "7.2 Å into the Si from interface 1, Si(001) under Si₃N₄ (started beside Si59)", "HSE06": 1.71, "HISS": 1.77, "r²SCAN": 1.61}], "agreement": {"margin": 0.05, "all methods": {"on_each_member's_sign": {"agree": 7, "disagree": 0}, "on_each_pair's_order": {"agree": 20, "disagree": 0, "too_close_to_tell": 1}}, "HISS against HSE06": {"on_each_member's_sign": {"agree": 7, "disagree": 0}, "on_each_pair's_order": {"agree": 20, "disagree": 0, "too_close_to_tell": 1}, "mean_difference": 0.0143, "mean_absolute_difference_as_percent_of_the_mean_size": 5.2, "mean_absolute_difference_in_changes_between_members_as_percent_of_their_mean_size": 10.7}, "r²SCAN against HSE06": {"on_each_member's_sign": {"agree": 6, "disagree": 0}, "on_each_pair's_order": {"agree": 14, "disagree": 0, "too_close_to_tell": 1}, "mean_difference": -0.0467, "mean_absolute_difference_as_percent_of_the_mean_size": 5.8, "mean_absolute_difference_in_changes_between_members_as_percent_of_their_mean_size": 8.5}}}, {"quantity": "the level +1/0, in eV over the valence edge of Si", "methods_and_checks": ["Plane-wave PAW DFT, with waves that fade out about a cutoff of 510 eV and end at 561, the one k-point (¼, ¼, ¼) and 0.01 eV of Gaussian smearing. The meta-GGA r²SCAN and the screened hybrid HSE06 each relaxed all the atoms, at a fixed lattice. Each cell is a periodic stack of 200 to 350 atoms or so, and a charge's images are corrected for in a model of layered dielectrics. Each charge has the lowest form that a search found near that site with the charge kept at the defect. Where a level lies outside the stack's gap, one of its charges is only metastable, and may lie several eV over a form that gives its carrier to the bands. A layer's band edges are calculated apart, in the same functional on a k-mesh, and lined up by the potential at its inner atoms. They are the bulk material's, and lack a thin layer's confinement, though a monolayer's are those of the lone sheet. A crystal's have r²SCAN's shift from spin–orbit coupling, which nothing else has, and a glass's lie in the tails of its bands. Against 10 measured levels of dangling bonds at Si and SiC under SiO₂, HSE06 was 0.58 eV off on average (28% of the gap). That failed our check, as it did no better between like cases than predicting no change. On Si its +1/0 levels were on average 0.31 eV too low (28%), and its 0/−1 levels 0.13 eV too high (12%). On SiC those of a C adatom over a second-layer C, which may not be the measured centre, were 2.01 eV too high (62%). Against 46 measured levels of main-group defects in bulk crystals, placed in the middle of such stacks' channels, HSE06 gave a value for 43, and was 0.13 eV off on average (7% of the gap). That missed our marks, but beat predicting no change between like cases. Against 24 measured levels of transition metals placed likewise, HSE06 was 0.18 eV off on average (13% of the gap). That passed our check. Against 9 measured levels in insulators, which are less surely assigned, HSE06 gave a value for 7, and was 0.54 eV off on average (8% of the insulator's calculated gap), mostly too low. That missed our marks, but beat predicting no change between like cases. Against 36 measured valence offsets at insulators, HSE06 was 0.73 eV off on average (36% of their size), mostly too low. That missed our marks, but beat predicting no change between like cases. HSE06's isotropic hyperfine couplings were a median of 22% from 9 measured ones. That missed our marks, but beat predicting no change between like cases."], "members": [{"member": "in charge +1, 4.2 Å into the amorphous Si₃N₄ from interface 2, Si(001) under Si₃N₄; in charge 0, 4.3 Å into the amorphous Si₃N₄ from interface 2, Si(001) under Si₃N₄ (started beside N200)", "note": "In HSE06 these two charges are never the lowest together.", "HSE06": 2.77, "HISS": 3.14, "TASK": 2.54, "r²SCAN": 2.31}, {"member": "in charge +1, 1.4 Å into the amorphous Si₃N₄ from interface 2, Si(001) under Si₃N₄; in charge 0, 1.5 Å into the amorphous Si₃N₄ from interface 2, Si(001) under Si₃N₄ (started beside N241)", "note": "In HSE06 these two charges are never the lowest together. In HSE06's charge 0 the H is no atom or hydride, but still a proton on an anion, and each electron beyond charge +1 lies on the stack's own atoms beside it.", "HSE06": 1.99, "HISS": 2.2, "TASK": 1.74, "r²SCAN": 1.64}, {"member": "in charge +1, 0.9 Å into the amorphous Si₃N₄ from interface 2, Si(001) under Si₃N₄; in charge 0, 0.2 Å into the Si from interface 2, Si(001) under Si₃N₄ (started beside N244)", "note": "In HSE06 these two charges are never the lowest together. In HSE06 these atoms have left their sites in the clean stack, by up to 1.6 Å: in charge 0 and −1, N223. The energies and levels of such a charge include that rearrangement.", "HSE06": 3.34, "HISS": 3.68, "TASK": 2.98}, {"member": "in charge +1, 0.4 Å into the Si from interface 2, Si(001) under Si₃N₄; in charge 0, 0.3 Å into the Si from interface 2, Si(001) under Si₃N₄ (started beside N246)", "note": "In HSE06 these two charges are never the lowest together. In HSE06's charge 0 the H is no atom or hydride, but still a proton on an anion, and each electron beyond charge +1 lies on the stack's own atoms beside it.", "HSE06": 0.85, "HISS": 0.96, "TASK": 0.65, "r²SCAN": 0.55}, {"member": "in charge +1, 0.4 Å into the Si from interface 2, Si(001) under Si₃N₄; in charge 0, 0.3 Å into the Si from interface 2, Si(001) under Si₃N₄ (started beside Si1)", "note": "In HSE06's charge 0 and −1 the H is no atom or hydride, but still a proton on an anion, and each electron beyond charge +1 lies on the stack's own atoms beside it.", "HSE06": 0.85, "HISS": 0.96, "TASK": 0.65, "r²SCAN": 0.55}, {"member": "in charge +1, 2.2 Å into the Si from interface 2, Si(001) under Si₃N₄; in charge 0, 1.6 Å into the Si from interface 2, Si(001) under Si₃N₄ (started beside Si21)", "note": "In HSE06 these two charges are never the lowest together.", "HSE06": 1.24, "HISS": 1.5, "TASK": 1.08, "r²SCAN": 0.93}, {"member": "in charge +1, 7.1 Å into the Si from interface 1, Si(001) under Si₃N₄; in charge 0, 7.2 Å into the Si from interface 1, Si(001) under Si₃N₄ (started beside Si59)", "note": "In HSE06 these two charges are never the lowest together.", "HSE06": 0.94, "HISS": 1.19, "TASK": 0.71, "r²SCAN": 0.63}], "agreement": {"margin": 0.05, "HISS against HSE06": {"on_each_member's_sign": {"agree": 7, "disagree": 0}, "on_each_pair's_order": {"agree": 20, "disagree": 0, "too_close_to_tell": 1}, "mean_difference": 0.236, "mean_absolute_difference_as_percent_of_the_mean_size": 13.8, "mean_absolute_difference_in_changes_between_members_as_percent_of_their_mean_size": 10.4}, "TASK against HSE06": {"on_each_member's_sign": {"agree": 7, "disagree": 0}, "on_each_pair's_order": {"agree": 20, "disagree": 0, "too_close_to_tell": 1}, "mean_difference": -0.233, "mean_absolute_difference_as_percent_of_the_mean_size": 13.6, "mean_absolute_difference_in_changes_between_members_as_percent_of_their_mean_size": 5.9}, "r²SCAN against HSE06": {"on_each_member's_sign": {"agree": 6, "disagree": 0}, "on_each_pair's_order": {"agree": 14, "disagree": 0, "too_close_to_tell": 1}, "mean_difference": -0.338, "mean_absolute_difference_as_percent_of_the_mean_size": 23.5, "mean_absolute_difference_in_changes_between_members_as_percent_of_their_mean_size": 7.1}}}, {"quantity": "the formation energy of charge +1, in eV, with atoms exchanged with their elements and the Fermi level at the valence edge of Si", "methods_and_checks": ["Plane-wave PAW DFT, with waves that fade out about a cutoff of 510 eV and end at 561, the one k-point (¼, ¼, ¼) and 0.01 eV of Gaussian smearing. The meta-GGA r²SCAN and the screened hybrid HSE06 each relaxed all the atoms, at a fixed lattice. Each cell is a periodic stack of 200 to 350 atoms or so, and a charge's images are corrected for in a model of layered dielectrics. Each charge has the lowest form that a search found near that site with the charge kept at the defect. Where a level lies outside the stack's gap, one of its charges is only metastable, and may lie several eV over a form that gives its carrier to the bands. A layer's band edges are calculated apart, in the same functional on a k-mesh, and lined up by the potential at its inner atoms. They are the bulk material's, and lack a thin layer's confinement, though a monolayer's are those of the lone sheet. A crystal's have r²SCAN's shift from spin–orbit coupling, which nothing else has, and a glass's lie in the tails of its bands. Against 10 measured levels of dangling bonds at Si and SiC under SiO₂, HSE06 was 0.58 eV off on average (28% of the gap). That failed our check, as it did no better between like cases than predicting no change. On Si its +1/0 levels were on average 0.31 eV too low (28%), and its 0/−1 levels 0.13 eV too high (12%). On SiC those of a C adatom over a second-layer C, which may not be the measured centre, were 2.01 eV too high (62%). Against 46 measured levels of main-group defects in bulk crystals, placed in the middle of such stacks' channels, HSE06 gave a value for 43, and was 0.13 eV off on average (7% of the gap). That missed our marks, but beat predicting no change between like cases. Against 24 measured levels of transition metals placed likewise, HSE06 was 0.18 eV off on average (13% of the gap). That passed our check. Against 9 measured levels in insulators, which are less surely assigned, HSE06 gave a value for 7, and was 0.54 eV off on average (8% of the insulator's calculated gap), mostly too low. That missed our marks, but beat predicting no change between like cases. Against 36 measured valence offsets at insulators, HSE06 was 0.73 eV off on average (36% of their size), mostly too low. That missed our marks, but beat predicting no change between like cases. HSE06's isotropic hyperfine couplings were a median of 22% from 9 measured ones. That missed our marks, but beat predicting no change between like cases."], "members": [{"member": "4.2 Å into the amorphous Si₃N₄ from interface 2, Si(001) under Si₃N₄ (started beside N200)", "HSE06": -0.49, "HISS": -0.73, "r²SCAN": -0.15}, {"member": "1.4 Å into the amorphous Si₃N₄ from interface 2, Si(001) under Si₃N₄ (started beside N241)", "note": "In HSE06's charge 0 the H is no atom or hydride, but still a proton on an anion, and each electron beyond charge +1 lies on the stack's own atoms beside it.", "HSE06": -1.21, "HISS": -1.39, "r²SCAN": -0.91}, {"member": "0.9 Å into the amorphous Si₃N₄ from interface 2, Si(001) under Si₃N₄ (started beside N244)", "note": "In HSE06 these atoms have left their sites in the clean stack, by up to 1.6 Å: in charge 0 and −1, N223. The energies and levels of such a charge include that rearrangement.", "HSE06": -1.42, "HISS": -1.72, "r²SCAN": -1.05}, {"member": "0.4 Å into the Si from interface 2, Si(001) under Si₃N₄ (started beside N246)", "note": "In HSE06's charge 0 the H is no atom or hydride, but still a proton on an anion, and each electron beyond charge +1 lies on the stack's own atoms beside it.", "HSE06": -0.38, "HISS": -0.59, "r²SCAN": -0.06}, {"member": "0.4 Å into the Si from interface 2, Si(001) under Si₃N₄ (started beside Si1)", "note": "In HSE06's charge 0 and −1 the H is no atom or hydride, but still a proton on an anion, and each electron beyond charge +1 lies on the stack's own atoms beside it.", "HSE06": -0.38, "HISS": -0.59, "r²SCAN": -0.06}, {"member": "2.2 Å into the Si from interface 2, Si(001) under Si₃N₄ (started beside Si21)", "HSE06": -0.07, "HISS": -0.32, "r²SCAN": 0.17}, {"member": "7.1 Å into the Si from interface 1, Si(001) under Si₃N₄ (started beside Si59)", "HSE06": 0.77, "HISS": 0.59, "r²SCAN": 0.99}], "agreement": {"margin": 0.05, "all methods": {"on_each_member's_sign": {"agree": 6, "disagree": 1}, "on_each_pair's_order": {"agree": 20, "disagree": 0, "too_close_to_tell": 1}}, "HISS against HSE06": {"on_each_member's_sign": {"agree": 7, "disagree": 0}, "on_each_pair's_order": {"agree": 20, "disagree": 0, "too_close_to_tell": 1}, "mean_difference": -0.224, "mean_absolute_difference_as_percent_of_the_mean_size": 33.3, "mean_absolute_difference_in_changes_between_members_as_percent_of_their_mean_size": 5.9}, "r²SCAN against HSE06": {"on_each_member's_sign": {"agree": 6, "disagree": 1}, "on_each_pair's_order": {"agree": 20, "disagree": 0, "too_close_to_tell": 1}, "mean_difference": 0.301, "mean_absolute_difference_as_percent_of_the_mean_size": 44.7, "mean_absolute_difference_in_changes_between_members_as_percent_of_their_mean_size": 7.5}}}]}